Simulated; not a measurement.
{"formula": "Mg3Zn5Ga6", "space_group": "Pmmn", "property": "Bader charges", "method": {"name": "r²SCAN, with Bader's analysis of the density", "program": "our DFT code", "known_error": "In our tests on over 100 crystals, our DFT code's and VASP's mean charges of an element differed by 0.01 e in the median, and by about 0.3 e at most, in perchlorates, where our DFT code's match a calculation with all the electrons."}, "notes": ["Sites are numbered by element in the order of the structure's list, and are given only where an element's atoms differ by 0.05 e or more.", "A Bader charge is not an oxidation state: in a salt it's usually smaller, and in an alloy it also counts how the atoms share the space.", "Our own script averages the atoms' charges, and gives any maximum of the density on a bond between two like atoms of a non-metal or metalloid to those atoms.", "Electrons between the atoms, as in an electride, count as an atom's unless the density has a maximum there."], "caution": "The crystal's structure or ground state is in some doubt; see the notes after the results.", "values": {"mean_charges_e": {"Mg": 1.58, "Zn": -0.33, "Ga": -0.51}, "charges_of_unlike_sites_e": {"Zn1": -0.17, "Zn2": -0.2, "Zn3": -0.54, "Ga1": -0.35, "Ga2": -0.35, "Ga3": -0.35, "Ga4": -0.84}, "mean_basin_volumes_Å3": {"Mg": 6.8, "Zn": 18.5, "Ga": 20.9}}, "structure": {"origin_choice": 2, "cell": {"a": 4.02, "b": 11.809, "c": 10.036}, "sites": [["Mg", "2a", 0.25, 0.25, 0.2648], ["Mg", "4e", 0.25, 0.5423, 0.2513], ["Zn", "2a", 0.25, 0.25, 0.7474], ["Zn", "4e", 0.25, 0.1015, 0.5374], ["Zn", "4e", 0.25, 0.617, 0.8727], ["Ga", "2b", 0.25, 0.75, 0.0773], ["Ga", "2b", 0.25, 0.75, 0.4342], ["Ga", "4e", 0.25, 0.0904, 0.9645], ["Ga", "4e", 0.25, 0.5986, 0.6263]], "relaxed_in": "r²SCAN", "starting_structure": "a calculated one from the Alexandria database"}, "ground_state": {"method": "r²SCAN", "program": "our DFT code", "energy_above_hull_meV_per_atom": 53, "magnetic_order": "none"}, "notes_on_the_results": {"notes": ["The remaining notes are on the crystal's structure and ground state.", "The crystal's relaxation moved far from the starting structure."]}, "run_times": {"this_property": ["Our DFT code, r²SCAN single point with Bader charges (28 atoms, 192 k-points): 68 s on 16 vCPUs (Intel Xeon)."]}}